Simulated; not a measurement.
{"formula": "Lu2WO6", "space_group": "P2_12_12_1", "property": "point defect", "of": {"defect": "Cl on O's site", "site": ["O", "4a", 0.1778, 0.6381, 0.8182]}, "method": {"name": "HSE06 supercell at one k-point, with the atoms held where r²SCAN left them after a search in PBEsol, and corrected for its size", "program": "VASP 6.6.1, with our DFT code for the band gap and the permittivities, and pydefect 0.10.1 for the correction"}, "notes": ["Only the nearest neighbours are listed, so longer bonds may be left out.", "In such a compound of W, HSE06's gap may be too wide as well as too narrow, and the levels' depths err with it.", "The remaining notes are on the crystal's structure and ground state.", "In a wide-gap oxide of Ti, V, Nb, Ta, Mo or W, the gap in r²SCAN is typically 0 to 15% below the measured edge of absorption, by our tests.", "With spin–orbit coupling a gap in r²SCAN is usually too narrow, so it needn't be nearer the real one than the gap without."], "caution": "Some of these results are doubtful; see the notes after them.", "values": {"host_band_gap_eV": 4.97, "stable_charges": [1, 0], "transition_levels": [{"charges": "+1/0", "above_valence_band_eV": 3.78, "below_conduction_band_eV": 1.19}]}, "structure": {"cell": {"a": 5.135, "b": 8.94, "c": 9.753}, "sites": [["Lu", "4a", 0.0147, 0.1038, 0.4674], ["Lu", "4a", 0.04, 0.2194, 0.8736], ["W", "4a", 0.0376, 0.4948, 0.3448], ["O", "4a", 0.09, 0.8421, 0.032], ["O", "4a", 0.1778, 0.6381, 0.8182], ["O", "4a", 0.1776, 0.9543, 0.302], ["O", "4a", 0.1975, 0.6412, 0.2345], ["O", "4a", 0.2345, 0.1155, 0.0699], ["O", "4a", 0.2468, 0.5896, 0.4955]], "relaxed_in": "r²SCAN", "starting_structure": "a calculated one from the Alexandria database"}, "ground_state": {"method": "r²SCAN", "program": "our DFT code", "energy_above_hull_meV_per_atom": 25, "magnetic_order": "none"}, "notes_on_the_results": {"notes": ["Charges from +1 to −1 were calculated, in a supercell of 72 atoms whose images lie 10.3 Å apart. There, at one mean-value k-point, away from Γ, VASP relaxed twelve defect structures with PBEsol, and then, with r²SCAN, the best at each charge that the defect held. A relaxation stops, often at its first step in the second functional, once it is predicted to gain under 4 meV more in the first or 8 meV in the second, and that gain is counted. One that runs out of steps may have up to 50 meV left. The size correction (after Kumagai and Oba) uses a static permittivity of 17.1 to 19.3 by axis. Of three sites it is on the one that is lowest at a charge of +1, by 0.55 and 0.99 eV in PBEsol. Its other charges were started only there, and on another site its levels may differ. Of the six sites that O has, only three were calculated.", "VASP then ran HSE06 on two of the defect's structures and on the perfect cell, with the atoms held. Those are the states that were stable in r²SCAN or might become so, and the hybrid hasn't tested any other charge. The valence-band top is the perfect cell's highest level, moved by r²SCAN's step from its k-point to the true top, and the gap of 5.0 eV is HSE06's by our DFT code. These values leave out spin–orbit coupling, which narrows the ground state's gap by 0.15 eV.", "As the Fermi level rises through the gap, the defect's charge goes from +1 to 0. (+1/0) lies 3.78 eV above the valence-band top and 1.19 eV below the conduction-band bottom. No negative state was found to be stable in the gap.", "Counting from the valence-band top, the study from r²SCAN's energies, in the same gap, has (+1/0) at 3.92 eV.", "At a charge of +1, it has 1 W at 2.49 Å, 3 Lu at 2.53 to 2.90 Å and 6 O at 2.71 to 3.04 Å, where O had 1 W at 1.90 Å, 2 Lu at 2.30 to 2.33 Å and 6 O at 2.58 to 3.20 Å, and lies 0.4 Å off the site. At a charge of 0, with one unpaired electron and 80% of the atoms' spin on one W, it has 1 W at 2.47 Å, 3 Lu at 2.50 to 2.89 Å and 5 O at 2.72 to 3.01 Å, where O had 1 W at 1.90 Å, 2 Lu at 2.30 to 2.33 Å and 4 O at 2.58 to 3.20 Å, and lies 0.5 Å off the site.", "At a charge of −1 the extra electrons spread widely from each of the search's usual starting structures that settled in PBEsol, whose conduction band lies too low. So four distorted starting structures were relaxed again at a k-point where that band lies 0.05 eV higher. None gave a settled structure with those electrons localised in the gap. A DX centre isn't ruled out.", "The remaining notes are on the crystal's structure and ground state.", "The crystal lies 25 meV per atom above another structure of this formula, a measured one (COD 7712111) in space group P2/c.", "The ground state's band edges weren't searched for again with spin–orbit coupling, so its gap with that may be too wide."], "on_the_method": {"known_error": "Twenty donors' levels were 0.13 eV from measured ones on average, but the eight deeper than 0.1 eV were 0.3 off and the worst 1.2."}}, "run_times": {"this_property": ["Our DFT code, r²SCAN single point (36 atoms, 24 k-points): 34 s on 4 vCPUs (AMD EPYC).", "Our DFT code, HSE06 single point with band energies (36 atoms, 18 k-points, bands at 3 k-points): 5.7 min on 16 vCPUs (AMD EPYC).", "Our DFT code, r²SCAN single point with band energies (36 atoms, 54 k-points, bands at 4 k-points): 16 s on 16 vCPUs (AMD EPYC).", "Our DFT code, r²SCAN DFPT Γ-point phonons, permittivity and Born charges with their ground state (36 atoms, 24 k-points, further k-points of its own for the field's response): 3.0 min on 16 vCPUs (AMD EPYC).", "pydefect, finite-size charge corrections, 13 runs: 2 to 3 s each on 4 vCPUs, summing to 30 s.", "Its runs, timed or not, include those on the perfect crystal, and the semilocal search for the defect's structures."]}}